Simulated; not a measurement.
{"formula": "TaNSe", "space_group": "R-3m", "property": "lattice thermal conductivity", "of": {"temperature_K": 300}, "method": {"name": "the phonons' Boltzmann equation with three-phonon, four-phonon and isotope scattering, and wave-like tunnelling between branches, on forces from r²SCAN+rVV10", "program": "The DFT code, phono3py 4.13 and FourPhonon 1.3, with our own scripts for the force constants", "known_error": "In our test of r²SCAN+rVV10 near 300 K on 14 crystals of layers or chains, and none of molecules, it was typically a factor of 1.4 from the measured value, and mostly too high."}, "notes": ["The conductivity is a mean over directions, for the perfect lattice as it is at 0 K, whether or not that survives to this temperature.", "The force constants were fitted to the forces in 124 randomly displaced supercells, without the long-range forces of Born charges, for which the crystal's gap in r²SCAN+rVV10 is too narrow.", "The strongest bonds set the cubic forces' share, which says little of a loosely held atom.", "The carriers' medians are weighted by the heat that each mode carries, and that of the free path needn't be the product of the other two. These medians follow whichever modes still carry the heat, so more scattering can raise them.", "Branches are counted from the lowest at each wavevector.", "The phonons' mesh has 2,025 wavevectors, and a listed mode's share of the heat is that of all its equivalent wavevectors together. The modes nearest Γ also stand for the longer waves that the mesh misses, so their shares, and those of the lowest frequencies, depend on the mesh.", "The grains' walls are taken to scatter every phonon.", "The crystal is taken as perfectly ordered, and any mixing of its elements on one kind of site, as in a solid solution, would usually lower the conductivity, and greatly if their masses differ widely.", "Wavevectors q are in the reciprocal axes of the conventional cell.", "The values leave out spin–orbit coupling.", "The remaining notes are on the crystal's structure and ground state.", "With spin–orbit coupling a gap in r²SCAN+rVV10 is usually too narrow, so it needn't be nearer the real one than the gap without."], "caution": "Some of these results are doubtful; see the notes after them.", "values": {"conductivity_W_per_m_K": 23, "conductivity_by_axis_W_per_m_K": null, "isotopically_pure_conductivity_W_per_m_K": 24, "conductivity_in_100_nm_grains_W_per_m_K": 12, "frequency_below_which_heat_is_carried_in_100_nm_grains_cm-1": {"50%": 101, "90%": 173}, "percent_of_heat_by_the_lowest_three_branches_in_100_nm_grains": 63, "lattice_thermal_diffusivity_mm2_per_s": 11, "isochoric_heat_capacity_MJ_per_m3_K": 2.06, "heat_carriers": {"median_free_path_nm": 68, "median_speed_km_per_s": 2.5, "median_lifetime_ps": 23, "percent_of_heat_capacity_that_carries_half_the_heat": 3.3}, "frequency_below_which_heat_is_carried_cm-1": {"50%": 72, "90%": 152}, "percent_of_heat_by_frequency_cm-1": {"0 to 20": 8, "20 to 40": 25, "40 to 60": 11, "60 to 80": 11, "80 to 100": 11, "100 to 120": 13, "120 to 140": 8, "140 to 160": 5, "160 to 180": 4, "over 180": 4}, "percent_of_heat_by_branch": {"1": 24, "2": 25, "3": 26, "4": 6, "5": 7, "6": 3, "7 to 18": 9}, "modes_that_carry_the_most_heat": [{"branch": 3, "at": "q = (0, 0, 1/3)", "equivalent_wavevectors": 2, "frequency_cm-1": 9, "speed_km_per_s": 2.2, "lifetime_ps": 3000, "percent_of_heat": 2.7}, {"branch": 3, "at": "q = (1/15, 0, 0)", "equivalent_wavevectors": 6, "frequency_cm-1": 36, "speed_km_per_s": 4.8, "lifetime_ps": 86, "percent_of_heat": 2.5}, {"branch": 3, "at": "q = (0, 1/15, 1/3)", "equivalent_wavevectors": 6, "frequency_cm-1": 36, "speed_km_per_s": 4.7, "lifetime_ps": 85, "percent_of_heat": 1.9}, {"branch": 3, "at": "q = (1/15, 0, 1/3)", "equivalent_wavevectors": 6, "frequency_cm-1": 37, "speed_km_per_s": 4.7, "lifetime_ps": 80, "percent_of_heat": 1.8}, {"branch": 1, "at": "q = (1/15, 0, 0)", "equivalent_wavevectors": 6, "frequency_cm-1": 12, "speed_km_per_s": 2.2, "lifetime_ps": 240, "percent_of_heat": 1.4}, {"branch": 3, "at": "q = (0, 1/15, 2/3)", "equivalent_wavevectors": 6, "frequency_cm-1": 37, "speed_km_per_s": 4.5, "lifetime_ps": 78, "percent_of_heat": 1.2}, {"branch": 3, "at": "q = (1/15, 0, 2/3)", "equivalent_wavevectors": 6, "frequency_cm-1": 37, "speed_km_per_s": 4.5, "lifetime_ps": 73, "percent_of_heat": 1.1}, {"branch": 2, "at": "q = (1/15, 0, 0)", "equivalent_wavevectors": 6, "frequency_cm-1": 20, "speed_km_per_s": 2.7, "lifetime_ps": 130, "percent_of_heat": 1.1}], "heat_capacity_weighted_anharmonic_linewidth_percent_of_frequency": 0.59, "cubic_forces_at_classical_thermal_displacements_percent_of_harmonic": 13, "four_phonon_percent_of_heat_carrying_phonons_scattering": 3, "tunnelling_percent_of_conductivity": 0}, "structure": {"cell": {"a": 3.47, "c": 28.501}, "sites": [["Ta", "6c", 0, 0, 0.1189], ["N", "6c", 0, 0, 0.1945], ["Se", "6c", 0, 0, 0.3905]], "relaxed_in": "r²SCAN+rVV10", "starting_structure": "a calculated one from the Alexandria database"}, "ground_state": {"method": "r²SCAN+rVV10", "program": "dft", "energy_above_hull_meV_per_atom": 0, "magnetic_order": "none"}, "notes_on_the_results": {"notes": ["The values by direction aren't settled, since the mesh of phonons is too coarse for them.", "The conductivity would be 4% higher without four-phonon scattering, and 7% lower in the relaxation-time approximation.", "Our own correction for the longest sound waves, which phono3py's mesh samples poorly, gives 6% of the conductivity.", "By the fitted force constants, the lowest optical mode at Γ is 81 cm⁻¹, moving the atoms mostly perpendicular to c, with 60% of its kinetic energy on Ta and 39% on Se; and the lowest mode of the waves that double the cell, at q = (0, 0, 3/2), is 13 cm⁻¹, moving the atoms mostly perpendicular to c, with 67% of its kinetic energy on Ta and 28% on Se. Under 40 cm⁻¹ the fit can be off by tens of cm⁻¹, and can hide a weak instability. A mode can be low because its atoms are heavy, so these shares needn't show which atom is held most loosely.", "A separate calculation of its harmonic spectrum, by frozen waves, found no imaginary mode at its own wavevectors.", "The remaining notes are on the crystal's structure and ground state.", "The crystal's relaxation moved far from the starting structure.", "In r²SCAN+rVV10, a gap as narrow as this crystal's is often half the real one, or less.", "Spin–orbit coupling takes the ground state's density of states at the Fermi level from 0.00 to 0.05 per eV per atom."]}, "run_times": {"this_property": ["Drawing of randomly displaced supercells: 1 s on 4 vCPUs (AMD EPYC).", "r²SCAN+rVV10 single point, 128 runs: from 6 s (18 atoms, 63 k-points) to 48 s (30 atoms, 36 k-points) on 16 vCPUs, summing to 38 min.", "phono3py and FourPhonon, phonon Boltzmann transport with three-phonon scattering and randomly sampled four-phonon processes, after a fit of force constants to given forces (6 atoms, 2,025 three-phonon q-points): 4.2 min on 16 vCPUs (Intel Xeon).", "Together these used 11 vCPU-hours."]}}